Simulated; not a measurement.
{"formula": "Li4GeO4", "space_group": "Cmcm", "property": "point defect", "of": {"defect": "Li on Ge's site"}, "method": {"name": "HSE06 supercell at one k-point, with the atoms held where r²SCAN left them after a search in PBEsol, and corrected for its size", "program": "VASP 6.6.1, with our DFT code for the band gap and the permittivities, and pydefect 0.10.1 for the correction", "known_error": "This sort of defect wasn't checked systematically, but donors' levels deeper than 0.1 eV were 0.3 eV from measured ones on average, and anion vacancies' 0.5 eV; it binds localised holes less deeply than our study in r²SCAN, by up to 2 eV in the widest gaps."}, "notes": ["Charges from +3 to −3 were calculated, in a supercell of 72 atoms whose images lie 9.5 Å apart. There, at one mean-value k-point, away from Γ, VASP relaxed 33 defect structures with PBEsol, and then, with r²SCAN, the best at each charge that the defect held. A relaxation stops, often at its first step in the second functional, once it is predicted to gain under 4 meV more in the first or 8 meV in the second, and that gain is counted. One that runs out of steps may have up to 50 meV left. The size correction (after Kumagai and Oba) uses a static permittivity of 6.5 to 7.4 by axis.", "Each charge's spin was chosen at a k-point that splits degenerate levels, and in PBEsol unless another came close there, so a higher one may be the true one. Only the nearest neighbours are listed, so longer bonds may be left out.", "The remaining notes are on the crystal's structure and ground state.", "The gap in r²SCAN is typically 20 to 30% too narrow, by our tests."], "caution": "Some of these results are doubtful; see the notes after them.", "structure": {"cell": {"a": 7.754, "b": 7.307, "c": 6.038}, "sites": [["Li", "8e", 0.1612, 0, 0], ["Li", "8g", 0.1474, 0.2721, 0.25], ["Ge", "4c", 0, 0.6601, 0.25], ["O", "8f", 0, 0.2042, 0.5067], ["O", "8g", 0.1951, 0.5366, 0.25]], "relaxed_in": "r²SCAN", "starting_structure": "a measured one from the Crystallography Open Database"}, "values": {"host_band_gap_eV": 6.19, "stable_charges": null, "transition_levels": [{"charges": "+2/0", "above_valence_band_eV": null, "below_conduction_band_eV": null}, {"charges": "0/-1", "above_valence_band_eV": null, "below_conduction_band_eV": null}, {"charges": "-1/-2", "above_valence_band_eV": null, "below_conduction_band_eV": null}, {"charges": "-2/-3", "above_valence_band_eV": 4.22, "below_conduction_band_eV": 1.97}]}, "ground_state": {"method": "r²SCAN", "program": "our DFT code", "energy_above_hull_meV_per_atom": 0, "magnetic_order": "none"}, "notes_on_the_results": {"notes": ["VASP then ran HSE06 on seven of the defect's structures and on the perfect cell, with the atoms held. Those are the states that were stable in r²SCAN or might become so, and the hybrid hasn't tested any other charge. The valence-band top is the perfect cell's highest level, moved by r²SCAN's step from its k-point to the true top, and the gap of 6.2 eV is HSE06's by our DFT code.", "The study in r²SCAN has these doubts. At a charge of −1 the second hole comes out 2.20 eV less deep than the first, but from plain r²SCAN, which tends to spread such carriers. So that charge may well lie lower, and its energy and levels aren't settled. The closed shell at a charge of +1 came out unstable beside a stable open one, from whose structure it wasn't started. So a lower form or spin of it may have been missed, and its energy and levels aren't settled. That charge may be the lowest in mid-gap, so the energy there isn't settled. By this method a hole also traps itself in the perfect crystal, by 0.81 eV, so no more than the rest of its depth binds it to the defect. Whether a charge more positive than −1 is stable isn't known, since that turns on an energy that this method can't give. The hybrid ran only on its structures, so a level beside a charge of +1 and −1 isn't settled here either.", "As the Fermi level rises through the gap, the defect's charge seems to go from +2 to 0, then −1, then −2, then −3. (+2/0) isn't settled, and came out 1.55 eV above the valence-band top and 4.64 eV below the conduction-band bottom. It takes more than one electron at once (negative U), and there the charge +1 lies 0.68 eV higher. (0/−1) isn't settled, and came out 2.20 eV above the valence-band top and 3.99 eV below the conduction-band bottom. (−1/−2) isn't settled, and came out 3.14 eV above the valence-band top and 3.06 eV below the conduction-band bottom. (−2/−3) lies 4.22 eV above the valence-band top and 1.97 eV below the conduction-band bottom.", "Counting from the valence-band top, the study from r²SCAN's energies, in the same gap, has (+2/0) at 1.21 eV; (0/−1) at 2.15 eV; (−1/−2) unsettled at 2.72 eV; (−2/−3) at 4.92 eV. That study's energy at a charge of −2 isn't plain r²SCAN's, whose self-interaction tends to spread a carrier. The trapped hole's energy is taken from its orbital, as calculated in the same structure without that carrier. Not all of that study's levels are settled.", "At a charge of −3, it has 4 O at 1.95 Å, where Ge had 4 O at 1.77 Å. At a charge of −2, with one unpaired electron and 74% of the atoms' spin on one O, it has 3 O at 1.86 Å, where Ge had 4 O at 1.77 Å (of which 1 O is now 2.33 Å away), and lies 0.4 Å off the site. At a charge of −1, with two unpaired electrons and 92% of the atoms' spin on four O, it has 4 O at 1.84 to 1.94 Å, where Ge had 4 O at 1.77 Å. At a charge of 0, with three unpaired electrons and 90% of the atoms' spin on four O, it has 4 O at 1.83 to 1.89 Å, where Ge had 4 O at 1.77 Å. At a charge of +2, with one unpaired electron and 77% of the atoms' spin on one O, it has 4 O at 1.78 to 2.11 Å and 1 Li at 2.09 Å, where Ge had 4 O at 1.77 Å (of which 1 O is now 2.82 Å away), and lies 1.9 Å off the site, and one O atom has moved 1.9 Å towards the defect's site, and two O have formed a bond of 1.41 Å.", "At a charge of +3, HSE06 leaves a force of 1.1 eV/Å, net of any in the perfect cell, on an atom of a localised state that misses being stable by 0.12 eV, so that state might gain up to some tenths of an eV by relaxing. With self-interaction taken out, the study in r²SCAN traps a hole 4.92 eV from the valence-band top, at a charge of −2. Methods can differ by half an eV or more on such a carrier, even on one structure.", "HSE06 often makes so wide a gap too narrow, by a few tenths of an eV or, in the widest, by over 2 eV, so levels may lie further from one edge or both than is given, and one just inside the true gap may be missed.", "The remaining notes are on the crystal's structure and ground state.", "Learned potentials relaxed some other structures of this formula and put them higher, and DFT didn't calculate them, so one may still be lower."]}, "run_times": {"this_property": ["Our DFT code, r²SCAN single point (18 atoms, 60 k-points): 8 s on 4 vCPUs (Intel Xeon 6975P-C).", "Our DFT code, HSE06 single point (18 atoms, 32 k-points): 9 s on 16 vCPUs (AMD EPYC 9R45).", "Our DFT code, r²SCAN single point with band energies (18 atoms, 108 k-points, bands at 4 k-points): 9 s on 4 vCPUs (Intel Xeon 6975P-C).", "Our DFT code, r²SCAN DFPT Γ-point phonons, permittivity and Born charges with their ground state (18 atoms, 60 k-points, further k-points of its own for the field's response): 24 s on 16 vCPUs (AMD EPYC).", "pydefect, finite-size charge corrections, 47 runs: 2 to 8 s each on 4 vCPUs, summing to 2.3 min.", "Its runs, timed or not, include those on the perfect crystal, and the semilocal search for the defect's structures."]}}